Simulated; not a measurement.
{"formula": "SrEuAuSb", "space_group": "F-43m", "property": "effective masses", "method": {"name": "r²SCAN+rVV10 without spin–orbit coupling or phonons, as the bare bands' conductivity masses, averaged over each edge's carriers at 300 K", "program": "The DFT code and BoltzTraP2 26.3.1", "known_error": "We have no test on magnets, whose masses depend strongly on the functional."}, "notes": ["The distance to the next band is the least at one k-point, among the states within 0.1 eV of the edge.", "A density-of-states mass is that of one band with both spins which would hold as many carriers.", "Spin–orbit coupling on its heavy atoms can change the masses markedly.", "The moments are held in their order, which a real crystal may have lost at 300 K. Another order, even of nearly the same energy, can halve or double a heavy mass.", "r²SCAN+rVV10 puts europium's filled 4f states too high, so the holes here may be theirs where a real crystal's aren't.", "Coordinates of k are in the reciprocal axes of the conventional cell.", "The remaining notes are on the crystal's structure and ground state.", "r²SCAN can make the volume of a compound of divalent Eu 5% too small.", "r²SCAN puts europium's filled 4f states too high, so the real gap may be much wider than r²SCAN's.", "The ground state's two gaps alone don't show whether spin–orbit coupling has inverted the bands.", "r²SCAN+rVV10 can choose the wrong magnetic order, or give one to a crystal that really has none."], "caution": "Some of these results are doubtful; see the notes after them.", "structure": {"cell": {"a": 7.739}, "sites": [["Sr", "4a", 0, 0, 0], ["Eu", "4b", 0.5, 0.5, 0.5], ["Au", "4c", 0.25, 0.25, 0.25], ["Sb", "4d", 0.75, 0.75, 0.75]], "relaxed_in": "r²SCAN+rVV10", "starting_structure": "a calculated one from the Alexandria database"}, "values": {"electron_mass_mₑ": 0.15, "electron_density_of_states_mass_mₑ": 0.73, "effective_density_of_conduction_states_at_300_K_per_cm3": 1.6e+19, "conduction_bottom_at": "near k = (0.38, 0.01, 0)", "distance_to_the_next_conduction_band_of_its_spin_eV": 0.62, "distance_to_the_conduction_bottom_of_the_other_spin_eV": 0.2, "hole_mass_mₑ": 0.51, "hole_density_of_states_mass_mₑ": 1.7, "effective_density_of_valence_states_at_300_K_per_cm3": 5.6e+19, "valence_top_at": "near k = (0.33, 0.33, 0.33)", "distance_to_the_next_valence_band_of_its_spin_eV": 0.28, "distance_to_the_valence_top_of_the_other_spin_eV": 0.5}, "ground_state": {"method": "r²SCAN+rVV10", "program": "dft", "energy_above_hull_meV_per_atom": 41, "magnetic_order": "ferromagnetic"}, "notes_on_the_results": {"notes": ["The gap of these bands, 0.13 eV, is well under HSE06's, 0.52, so a light band's mass is probably too light."]}, "run_times": {"this_property": ["r²SCAN+rVV10 single point with band energies, 3 runs (4 atoms, 432 k-points, spin-polarised): from 13 s (bands at 1 k-point) to 43 s (bands at 97 k-points) on 4 vCPUs (Intel Xeon), summing to 73 s.", "r²SCAN+rVV10 single point with band energies, 4 runs (4 atoms, 432 k-points, spin-polarised): from 17 s (bands at 320 k-points) to 24 s (bands at 249 k-points) on 16 vCPUs (Intel Xeon), summing to 80 s.", "BoltzTraP2, band interpolation and Boltzmann transport (4 atoms, 13 bands, 583 irreducible k-points): 36 s on 4 vCPUs (Intel Xeon).", "Together these used 29 vCPU-minutes."]}}